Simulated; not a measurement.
{"subject": "Diffusion of Re along the Σ3 (112)[1-10] symmetric tilt boundary of Cu (fcc)", "series": ["Solutes and the host's own atoms diffusing along the Σ3 (112)[1-10] symmetric tilt boundary of Cu (fcc), in which the moving element changes", "Diffusion of Re along grain boundaries of Cu (fcc), in which the boundary changes", "Diffusion of Re along the Σ3 (112)[1-10] symmetric tilt boundary of metals, in which the host changes"], "method": "Plane-wave PAW r²SCAN, at a cutoff of 450 eV, with no spin–orbit coupling, zero-point energy, tunnelling or entropy. The periodic cell has 232 sites and one defect, 8.0 Å from its images. Its size is fixed, as are the atoms at its second boundary, 21.3 Å away. The perfect crystal's cell has 108 sites, and meshes that are about as dense. A learned potential proposed the defect's forms and the hops between them, some of several atoms at once, within about 4.5 Å of the boundary. An optimiser of ours then relaxed on r²SCAN's forces the forms that might be lowest, and the forms and saddles of the lowest routes, aiming at 0.03 eV/Å, on 6 k-points and with a Gaussian smearing of 0.25 eV. It passed by those of the host's hops that the potential, corrected by the case's DFT results, put about 0.3 eV or more under their route's top. Hops in which atoms pass from site to site in a ring round the cell were left out. Each relaxed hop was traced from end to end, in steps that move no atom by more than about 1 Å, so a short one may have no points but its ends and its top. No frequencies were calculated. Each energy is a single point on 21 k-points, with a search for lower electronic states, extrapolated from a smearing of 0.15 eV. There the program solves a few k-points and interpolates to the rest, and the search's trials take a coarser mesh. The other methods are such single points on r²SCAN's deciding structures, on 21 k-points, scaled to their own volume of Cu: PBEsol (360 eV, lengths × 0.9964) and RPBE (360 eV, lengths × 1.0269). Lengths, charges and moments are r²SCAN's. A route is a chain of hops that carries Re on without end, at least partly along the named direction, and its migration barrier is its highest point over that defect's lowest form. A guest and its vacancy or extra atom travel together, within about half the cell's width, so routes on which they part are left out. Each activation energy counts from the lowest state in its own cell, so where the boundary binds the mover it can have a higher one than the crystal and still carry more. An activation energy adds the cost of forming that defect from the lowest state of Re in the same cell, with the host's atoms taken from or given to the perfect crystal.", "known_errors": "In random cases without a gap, a second search, twice as hard and on another potential, changed the easiest direction's value by 0.03 eV on average (2% of the mean value), and by over 0.1 eV in 4 of 32, and the other direction's by 0.02 eV on average (1% of the mean value), and by over 0.1 eV in 3 of 32. In tests, mostly of metals' grain boundaries, a new search in a cell of about twice the area changed the easiest direction's value by 0.15 eV on average (8% of the mean value), and by over 0.1 eV in 7 of 12, and the other direction's by 0.13 eV on average (6% of the mean value), and by over 0.1 eV in 3 of 11. One ordered boundary or interface at 0 K isn't a real one, which is more disordered and has many routes.", "lab_check": "This sort missed its lab check, of activation energies in metals. Differences between guests in one metal were off by 0.41 eV, or 148% of their measured size. Differences between metals' self-diffusion were off by 0.50 eV, or 54% of their measured size. Most guests' measurements are of the triple product, which includes segregation, and were compared with the route's top over the guest in the perfect crystal. The median of three of our higher-energy boundaries stood for a polycrystal. Each was taken in its easiest direction, though a real polycrystal needs the harder ones too.", "clean_boundary": {"method": "r²SCAN", "crystal": "fcc", "sigma": 3, "disorientation_deg": 60.0, "energy_J_m2": 0.657, "excess_volume_A": 0.1, "work_of_separation_J_m2": 2.94, "roomiest_hole_radius_A": 1.91, "roomiest_hole_radius_in_the_bulk_A": 1.79, "repeat_in_coincidence_cells": 1, "found_by": "A search of 1,000 trials on interatomic potentials, ranked by the learned PET-MAD, varied the grains' slide, the boundary's number of atoms and its repeat, at the crystal's composition. r²SCAN relaxed the lowest candidates, and this is the lowest of those that ended soundly, or the simplest that ties with it."}, "doubts": ["Some of these results are doubtful; see the notes after them."], "in_the_perfect_crystal": [{"defect": "Re on a site", "searched": {"PET-MAD": {"starts": 5, "forms": 1}, "r²SCAN": {"forms": 1}}, "forms": [{"form": "A", "Re": {"neighbours_A": {"Cu": [2.56, 2.56, 2.56, 2.56, 2.56, 2.56, 2.56, 2.56, 2.56, 2.56, 2.56, 2.56]}, "next_atom_beyond_those_A": 3.58, "Voronoi_volume_A3": 11.8, "from_the_nearest_Cu_site_A": 0.0, "Bader_charge_e": 0.0, "moment_muB": 0.0}, "over_the_lowest_form_eV": {"r²SCAN": 0.0}}], "lowest_form_over_the_lowest_state_of_Re_here_eV": {"r²SCAN": 0.0, "PBEsol": 0.0, "RPBE": 0.0}}, {"defect": "Re in place of Cu, with one Cu vacancy", "searched": {"PET-MAD": {"starts": 20, "forms": 6, "paths": 9}, "r²SCAN": {"forms": 6, "paths": 1}}, "forms": [{"form": "A", "Re": {"neighbours_A": {"Cu": [2.55, 2.55, 2.55, 2.55, 2.55, 2.55, 2.55, 2.55, 2.56, 2.56, 2.56, 2.56]}, "next_atom_beyond_those_A": 3.58, "Voronoi_volume_A3": 11.8, "from_the_nearest_Cu_site_A": 0.01, "Bader_charge_e": -0.01, "moment_muB": 0.0}, "emptiest_Cu_site_before_it_was_emptied": {"neighbours_A": {"Cu": [2.53, 2.53, 2.53, 2.53, 2.53, 2.53, 2.53, 2.53, 2.53, 2.53, 2.53, 2.53]}, "next_atom_beyond_those_A": 3.58, "Voronoi_volume_A3": 11.4}, "nearest_atom_to_that_site_now_A": 2.49, "Re_to_that_A": 3.57, "over_the_lowest_form_eV": {"r²SCAN": 0.0}}, {"form": "B", "Re": {"neighbours_A": {"Cu": [2.55, 2.55, 2.56, 2.56, 2.56, 2.56, 2.56, 2.56, 2.56, 2.56, 2.56, 2.56]}, "next_atom_beyond_those_A": 3.57, "Voronoi_volume_A3": 11.8, "from_the_nearest_Cu_site_A": 0.01, "Bader_charge_e": -0.0, "moment_muB": 0.0}, "emptiest_Cu_site_before_it_was_emptied": {"neighbours_A": {"Cu": [2.53, 2.53, 2.53, 2.53, 2.53, 2.53, 2.53, 2.53, 2.53, 2.53, 2.53, 2.53]}, "next_atom_beyond_those_A": 3.58, "Voronoi_volume_A3": 11.4}, "nearest_atom_to_that_site_now_A": 2.49, "Re_to_that_A": 5.65, "over_the_lowest_form_eV": {"r²SCAN": 0.07}}, {"form": "C", "Re": {"neighbours_A": {"Cu": [2.52, 2.52, 2.52, 2.52, 2.55, 2.55, 2.58, 2.58, 2.58, 2.58, 2.58]}, "next_atom_beyond_those_A": 3.5, "Voronoi_volume_A3": 12.7, "from_the_nearest_Cu_site_A": 0.07, "Bader_charge_e": 0.03, "moment_muB": 0.0}, "emptiest_Cu_site_before_it_was_emptied": {"neighbours_A": {"Cu": [2.53, 2.53, 2.53, 2.53, 2.53, 2.53, 2.53, 2.53, 2.53, 2.53, 2.53, 2.53]}, "next_atom_beyond_those_A": 3.58, "Voronoi_volume_A3": 11.4}, "nearest_atom_to_that_site_now_A": 2.46, "Re_to_that_A": 2.46, "over_the_lowest_form_eV": {"r²SCAN": 0.14}}], "lowest_form_over_the_lowest_state_of_Re_here_eV": {"r²SCAN": 1.13, "PBEsol": 1.23, "RPBE": 0.97}, "main_hops": [{"hop": 1, "between_forms": ["C", "C"], "atoms_that_move_A": [["Re", 2.4]], "Re_at_the_top": {"neighbours_A": {"Cu": [2.42, 2.42, 2.42, 2.42, 2.71, 2.72, 2.72, 2.72]}, "next_atom_beyond_those_A": 3.28, "Voronoi_volume_A3": 14.8, "Bader_charge_e": 0.11, "moment_muB": 1.22}, "top_over_its_two_ends_eV": {"r²SCAN": [1.23, 1.23]}, "top_over_the_lowest_form_eV": {"r²SCAN": 1.37}}], "lowest_route_in_any_direction": {"hops_in_a_repeat": 5, "repeat_A": 2.53, "highest_hop": 1, "migration_barrier_eV": {"r²SCAN": 1.37, "PBEsol": 1.4, "RPBE": 1.36}}}, {"defect": "Re as an interstitial, or on a site beside an interstitial Cu atom", "not_calculated": "The learned potential put this defect's forms, and any routes that it found, over 1 eV above another's."}], "at_the_boundary": [{"defect": "Re on a site", "searched": {"PET-MAD": {"starts": 28, "forms": 12}, "r²SCAN": {"forms": 4}}, "forms": [{"form": "A", "Re": {"height_A": 1.55, "neighbours_A": {"Cu": [2.54, 2.54, 2.55, 2.55, 2.6, 2.6, 2.62, 2.62, 2.64, 2.65, 2.66, 2.74, 2.74]}, "next_atom_beyond_those_A": 3.6, "Voronoi_volume_A3": 12.3, "from_the_nearest_Cu_site_A": 0.01, "Bader_charge_e": 0.01, "moment_muB": 0.0}, "over_the_lowest_form_eV": {"r²SCAN": 0.0}}, {"form": "B", "Re": {"height_A": 3.23, "neighbours_A": {"Cu": [2.5, 2.5, 2.53, 2.55, 2.55, 2.58, 2.58, 2.66, 2.67, 2.71, 2.71, 2.78, 2.87]}, "next_atom_beyond_those_A": 3.52, "Voronoi_volume_A3": 12.4, "from_the_nearest_Cu_site_A": 0.03, "Bader_charge_e": 0.03, "moment_muB": 0.0}, "over_the_lowest_form_eV": {"r²SCAN": 0.03}}], "lowest_form_over_the_lowest_state_of_Re_here_eV": {"r²SCAN": 0.0, "PBEsol": 0.0, "RPBE": 0.0}}, {"defect": "Re in place of Cu, with one Cu vacancy", "searched": {"PET-MAD": {"starts": 272, "forms": 266, "paths": 531}, "r²SCAN": {"forms": 32, "paths": 20, "further_tops_looked_at": 3}}, "forms": [{"form": "A", "Re": {"height_A": 3.21, "neighbours_A": {"Cu": [2.51, 2.52, 2.54, 2.56, 2.57, 2.57, 2.59, 2.65, 2.66, 2.68, 2.7, 2.82, 2.82]}, "next_atom_beyond_those_A": 3.49, "Voronoi_volume_A3": 12.4, "from_the_nearest_Cu_site_A": 0.05, "Bader_charge_e": 0.04, "moment_muB": 0.0}, "emptiest_Cu_site_before_it_was_emptied": {"height_A": 2.96, "neighbours_A": {"Cu": [2.42, 2.42, 2.43, 2.43, 2.46, 2.46, 2.48, 2.5, 2.5, 2.53, 2.53]}, "next_atom_beyond_those_A": 3.19, "Voronoi_volume_A3": 11.0}, "nearest_atom_to_that_site_now_A": 2.29, "Re_to_that_A": 4.31, "over_the_lowest_form_eV": {"r²SCAN": 0.0}}, {"form": "B", "Re": {"height_A": 1.52, "neighbours_A": {"Cu": [2.55, 2.55, 2.55, 2.55, 2.61, 2.61, 2.62, 2.62, 2.65, 2.65, 2.68, 2.73, 2.73]}, "next_atom_beyond_those_A": 3.56, "Voronoi_volume_A3": 12.3, "from_the_nearest_Cu_site_A": 0.09, "Bader_charge_e": 0.01, "moment_muB": -0.0}, "emptiest_Cu_site_before_it_was_emptied": {"height_A": 0.92, "neighbours_A": {"Cu": [2.42, 2.42, 2.45, 2.45, 2.45, 2.45, 2.49, 2.49, 2.52, 2.53, 2.53, 2.93]}, "next_atom_beyond_those_A": 3.57, "Voronoi_volume_A3": 11.0}, "nearest_atom_to_that_site_now_A": 2.26, "Re_to_that_A": 4.39, "over_the_lowest_form_eV": {"r²SCAN": 0.02}}, {"form": "C", "Re": {"height_A": 1.51, "neighbours_A": {"Cu": [2.52, 2.52, 2.55, 2.55, 2.57, 2.57, 2.63, 2.63, 2.66, 2.66, 2.66, 2.77, 2.77]}, "next_atom_beyond_those_A": 3.66, "Voronoi_volume_A3": 12.3, "from_the_nearest_Cu_site_A": 0.1, "Bader_charge_e": -0.01, "moment_muB": 0.0}, "emptiest_Cu_site_before_it_was_emptied": {"height_A": 0.92, "neighbours_A": {"Cu": [2.42, 2.42, 2.45, 2.45, 2.45, 2.45, 2.49, 2.49, 2.52, 2.53, 2.53, 2.93]}, "next_atom_beyond_those_A": 3.57, "Voronoi_volume_A3": 11.0}, "nearest_atom_to_that_site_now_A": 2.28, "Re_to_that_A": 3.51, "over_the_lowest_form_eV": {"r²SCAN": 0.04}}, {"form": "D", "Re": {"height_A": 0.94, "neighbours_A": {"Cu": [2.47, 2.48, 2.51, 2.53, 2.55, 2.55, 2.58, 2.59, 2.63, 2.66]}, "next_atom_beyond_those_A": 3.18, "Voronoi_volume_A3": 13.3, "from_the_nearest_Cu_site_A": 0.26, "Bader_charge_e": 0.05, "moment_muB": 0.44}, "emptiest_Cu_site_before_it_was_emptied": {"height_A": 0.92, "neighbours_A": {"Cu": [2.42, 2.42, 2.45, 2.45, 2.45, 2.45, 2.49, 2.49, 2.52, 2.53, 2.53, 2.93]}, "next_atom_beyond_those_A": 3.57, "Voronoi_volume_A3": 11.0}, "nearest_atom_to_that_site_now_A": 2.2, "Re_to_that_A": 2.2, "over_the_lowest_form_eV": {"r²SCAN": 0.46}}, {"form": "E", "Re": {"height_A": 2.5, "neighbours_A": {"Cu": [2.46, 2.5, 2.5, 2.5, 2.53, 2.57, 2.57, 2.59, 2.61, 2.62]}, "next_atom_beyond_those_A": 3.27, "Voronoi_volume_A3": 13.2, "from_the_nearest_Cu_site_A": 0.09, "Bader_charge_e": 0.06, "moment_muB": 0.14}, "emptiest_Cu_site_before_it_was_emptied": {"height_A": 2.53, "neighbours_A": {"Cu": [2.41, 2.46, 2.48, 2.5, 2.5, 2.53, 2.53, 2.53, 2.53, 2.58, 2.58]}, "next_atom_beyond_those_A": 3.49, "Voronoi_volume_A3": 11.7}, "nearest_atom_to_that_site_now_A": 2.22, "Re_to_that_A": 2.45, "over_the_lowest_form_eV": {"r²SCAN": 0.54}}, {"form": "F", "Re": {"height_A": 2.33, "neighbours_A": {"Cu": [2.47, 2.49, 2.5, 2.52, 2.56, 2.56, 2.58, 2.59, 2.6, 2.61]}, "next_atom_beyond_those_A": 3.26, "Voronoi_volume_A3": 13.2, "from_the_nearest_Cu_site_A": 1.23, "Bader_charge_e": 0.07, "moment_muB": 0.46}, "emptiest_Cu_site_before_it_was_emptied": {"height_A": 2.53, "neighbours_A": {"Cu": [2.41, 2.46, 2.48, 2.5, 2.5, 2.53, 2.53, 2.53, 2.53, 2.58, 2.58]}, "next_atom_beyond_those_A": 3.49, "Voronoi_volume_A3": 11.7}, "nearest_atom_to_that_site_now_A": 1.33, "Re_to_that_A": 3.89, "host_atoms_well_off_their_sites": 2, "over_the_lowest_form_eV": {"r²SCAN": 0.55}}, {"form": "G", "Re": {"height_A": 0.84, "neighbours_A": {"Cu": [2.47, 2.47, 2.49, 2.5, 2.5, 2.51, 2.51, 2.52, 2.58, 2.6, 2.88]}, "next_atom_beyond_those_A": 3.46, "Voronoi_volume_A3": 12.7, "from_the_nearest_Cu_site_A": 0.13, "Bader_charge_e": 0.03, "moment_muB": 0.0}, "emptiest_Cu_site_before_it_was_emptied": {"height_A": 1.11, "neighbours_A": {"Cu": [2.45, 2.45, 2.47, 2.47, 2.48, 2.51, 2.51, 2.53, 2.53, 2.56, 2.56]}, "next_atom_beyond_those_A": 3.45, "Voronoi_volume_A3": 11.6}, "nearest_atom_to_that_site_now_A": 2.33, "Re_to_that_A": 2.33, "over_the_lowest_form_eV": {"r²SCAN": 0.72}}], "main_hops": [{"hop": 1, "between_forms": ["E", "one that isn't listed"], "atoms_that_move_A": [["Cu", 2.08]], "Cu_at_the_top": {"height_A": 1.27, "neighbours_A": {"Cu": [2.35, 2.45, 2.45, 2.74, 2.74, 2.79, 2.82, 2.83], "Re": [2.69]}, "next_atom_beyond_those_A": 3.08, "Voronoi_volume_A3": 14.9, "Bader_charge_e": 0.11, "moment_muB": 0.0}, "top_over_the_lowest_form_eV": {"r²SCAN": 0.7}}, {"hop": 2, "between_forms": ["one that isn't listed", "E"], "atoms_that_move_A": [["Cu", 2.41]], "Cu_at_the_top": {"height_A": 2.34, "neighbours_A": {"Cu": [2.38, 2.4, 2.4, 2.45, 2.52, 2.54, 2.61, 2.63, 2.69]}, "next_atom_beyond_those_A": 3.26, "Voronoi_volume_A3": 13.7, "Bader_charge_e": 0.06, "moment_muB": 0.0}, "top_over_the_lowest_form_eV": {"r²SCAN": 0.73}}, {"hop": 3, "between_forms": ["E", "F"], "atoms_that_move_A": [["Re", 1.3], ["Cu", 1.29], ["Cu", 1.28]], "Re_at_the_top": {"height_A": 2.43, "neighbours_A": {"Cu": [2.46, 2.47, 2.49, 2.49, 2.54, 2.54, 2.65, 2.66, 2.79, 2.8, 2.94, 3.09, 3.18]}, "next_atom_beyond_those_A": 3.7, "Voronoi_volume_A3": 13.3, "Bader_charge_e": 0.05, "moment_muB": 0.48}, "top_over_its_two_ends_eV": {"r²SCAN": [0.2, 0.19]}, "top_over_the_lowest_form_eV": {"r²SCAN": 0.74}}, {"hop": 4, "between_forms": ["F", "E"], "atoms_that_move_A": [["Cu", 1.32], ["Cu", 1.32], ["Re", 1.3]], "Re_at_the_top": {"height_A": 2.41, "neighbours_A": {"Cu": [2.46, 2.49, 2.49, 2.49, 2.51, 2.53, 2.61, 2.71, 2.74, 2.86, 2.89, 3.08, 3.17]}, "next_atom_beyond_those_A": 3.57, "Voronoi_volume_A3": 13.3, "Bader_charge_e": 0.06, "moment_muB": 0.55}, "top_over_its_two_ends_eV": {"r²SCAN": [0.23, 0.24]}, "top_over_the_lowest_form_eV": {"r²SCAN": 0.78}}, {"hop": 5, "between_forms": ["one that isn't listed", "one that isn't listed"], "atoms_that_move_A": [["Re", 1.97]], "Re_at_the_top": {"height_A": 1.1, "neighbours_A": {"Cu": [2.41, 2.5, 2.51, 2.53, 2.54, 2.65, 2.68, 2.72, 2.99, 3.04]}, "next_atom_beyond_those_A": 3.1, "Voronoi_volume_A3": 14.7, "Bader_charge_e": 0.12, "moment_muB": 1.07}, "top_over_the_lowest_form_eV": {"r²SCAN": 1.11}}, {"hop": 6, "between_forms": ["one that isn't listed", "G"], "atoms_that_move_A": [["Cu", 2.46]], "Cu_at_the_top": {"height_A": 1.08, "neighbours_A": {"Cu": [2.28, 2.32, 2.44, 2.5, 2.54, 2.65, 2.72, 2.74, 2.83]}, "next_atom_beyond_those_A": 3.0, "Voronoi_volume_A3": 13.9, "Bader_charge_e": 0.07, "moment_muB": -0.0}, "top_over_the_lowest_form_eV": {"r²SCAN": 1.12}}, {"hop": 7, "between_forms": ["G", "D"], "atoms_that_move_A": [["Re", 2.08]], "Re_at_the_top": {"height_A": 0.13, "neighbours_A": {"Cu": [2.37, 2.46, 2.48, 2.5, 2.57, 2.64, 2.72, 2.78, 2.99]}, "next_atom_beyond_those_A": 3.03, "Voronoi_volume_A3": 14.1, "Bader_charge_e": 0.08, "moment_muB": 0.99}, "top_over_its_two_ends_eV": {"r²SCAN": [0.46, 0.73]}, "top_over_the_lowest_form_eV": {"r²SCAN": 1.18}}], "lowest_route_along_[1-10]": {"hops_in_a_repeat": 8, "repeat_A": {"[1-10]": 2.53, "[11-1]": 0.0}, "highest_hop": 4, "migration_barrier_eV": {"r²SCAN": 0.78, "PBEsol": 0.81, "RPBE": 0.72}}, "lowest_route_along_[11-1]": {"hops_in_a_repeat": 26, "repeat_A": {"[1-10]": 0.0, "[11-1]": 6.19}, "highest_hop": 7, "migration_barrier_eV": {"r²SCAN": 1.18, "PBEsol": 1.19, "RPBE": 1.12}}}, {"defect": "Re as an interstitial, or on a site beside an interstitial Cu atom", "searched": {"PET-MAD": {"starts": 193, "forms": 75, "paths": 1118}, "r²SCAN": {"forms": 21, "paths": 11, "further_tops_looked_at": 14}}, "forms": [{"form": "A", "Re": {"height_A": 1.6, "neighbours_A": {"Cu": [2.52, 2.53, 2.56, 2.57, 2.58, 2.59, 2.61, 2.64, 2.64, 2.66, 2.68, 2.77, 2.84]}, "next_atom_beyond_those_A": 3.61, "Voronoi_volume_A3": 12.4, "from_the_nearest_Cu_site_A": 0.09, "Bader_charge_e": 0.0, "moment_muB": 0.0}, "Cu_atom_farthest_off_a_site": {"height_A": 0.07, "neighbours_A": {"Cu": [2.2, 2.23, 2.28, 2.36, 2.4, 2.42, 2.46, 2.48, 2.72, 2.78]}, "next_atom_beyond_those_A": 3.19, "Voronoi_volume_A3": 10.6, "from_the_nearest_Cu_site_A": 1.44}, "Re_to_that_A": 5.09, "host_atoms_well_off_their_sites": 2, "over_the_lowest_form_eV": {"r²SCAN": 0.0}}, {"form": "B", "Re": {"height_A": 2.04, "neighbours_A": {"Cu": [2.52, 2.55, 2.57, 2.59, 2.59, 2.59, 2.6, 2.61, 2.61, 2.63, 2.63, 2.64, 2.73]}, "next_atom_beyond_those_A": 3.51, "Voronoi_volume_A3": 12.1, "from_the_nearest_Cu_site_A": 0.09, "Bader_charge_e": 0.03, "moment_muB": 0.0}, "Cu_atom_farthest_off_a_site": {"height_A": 0.07, "neighbours_A": {"Cu": [2.21, 2.23, 2.31, 2.35, 2.38, 2.46, 2.48, 2.5, 2.73], "Re": [2.73]}, "next_atom_beyond_those_A": 3.38, "Voronoi_volume_A3": 10.8, "from_the_nearest_Cu_site_A": 1.34}, "Re_to_that_A": 2.73, "host_atoms_well_off_their_sites": 2, "over_the_lowest_form_eV": {"r²SCAN": 0.01}}, {"form": "C", "Re": {"height_A": 0.42, "neighbours_A": {"Cu": [2.53, 2.54, 2.56, 2.57, 2.58, 2.59, 2.61, 2.64, 2.64, 2.66, 2.67, 2.77, 2.83]}, "next_atom_beyond_those_A": 3.62, "Voronoi_volume_A3": 12.4, "from_the_nearest_Cu_site_A": 0.73, "Bader_charge_e": 0.01, "moment_muB": 0.0}, "Cu_atom_farthest_off_a_site": {"height_A": 1.13, "neighbours_A": {"Cu": [2.2, 2.23, 2.28, 2.36, 2.4, 2.42, 2.46, 2.48, 2.71, 2.8]}, "next_atom_beyond_those_A": 3.19, "Voronoi_volume_A3": 10.6, "from_the_nearest_Cu_site_A": 1.74}, "Re_to_that_A": 5.1, "host_atoms_well_off_their_sites": 7, "over_the_lowest_form_eV": {"r²SCAN": 0.02}}, {"form": "D", "Re": {"height_A": 2.37, "neighbours_A": {"Cu": [2.55, 2.56, 2.56, 2.56, 2.58, 2.6, 2.62, 2.63, 2.63, 2.66, 2.7, 2.72]}, "next_atom_beyond_those_A": 3.43, "Voronoi_volume_A3": 12.9, "from_the_nearest_Cu_site_A": 1.31, "Bader_charge_e": 0.07, "moment_muB": 0.0}, "Cu_atom_farthest_off_a_site": {"height_A": 0.39, "neighbours_A": {"Cu": [2.21, 2.28, 2.4, 2.41, 2.42, 2.43, 2.49, 2.52, 2.59, 2.82]}, "next_atom_beyond_those_A": 3.12, "Voronoi_volume_A3": 11.1, "from_the_nearest_Cu_site_A": 1.4}, "Re_to_that_A": 4.06, "host_atoms_well_off_their_sites": 8, "over_the_lowest_form_eV": {"r²SCAN": 0.08}}, {"form": "E", "Re": {"height_A": 2.53, "neighbours_A": {"Cu": [2.49, 2.5, 2.52, 2.52, 2.53, 2.56, 2.56, 2.58, 2.61, 2.64, 2.65]}, "next_atom_beyond_those_A": 3.14, "Voronoi_volume_A3": 12.4, "from_the_nearest_Cu_site_A": 0.21, "Bader_charge_e": 0.05, "moment_muB": 0.0}, "Cu_atom_farthest_off_a_site": {"height_A": 0.1, "neighbours_A": {"Cu": [2.2, 2.21, 2.32, 2.35, 2.37, 2.46, 2.48, 2.5, 2.67, 2.8]}, "next_atom_beyond_those_A": 3.35, "Voronoi_volume_A3": 10.7, "from_the_nearest_Cu_site_A": 1.33}, "Re_to_that_A": 4.0, "host_atoms_well_off_their_sites": 2, "over_the_lowest_form_eV": {"r²SCAN": 0.2}}, {"form": "F", "Re": {"height_A": 2.43, "neighbours_A": {"Cu": [2.39, 2.39, 2.46, 2.51, 2.51, 2.53, 2.56, 2.56, 2.74, 2.85, 2.85]}, "next_atom_beyond_those_A": 3.28, "Voronoi_volume_A3": 12.6, "from_the_nearest_Cu_site_A": 1.45, "Bader_charge_e": 0.06, "moment_muB": 0.0}, "host_atoms_well_off_their_sites": 5, "over_the_lowest_form_eV": {"r²SCAN": 0.93}}, {"form": "G", "Re": {"height_A": 0.58, "neighbours_A": {"Cu": [2.31, 2.41, 2.41, 2.45, 2.45, 2.52, 2.53, 2.56, 2.76, 2.76, 2.83]}, "next_atom_beyond_those_A": 3.31, "Voronoi_volume_A3": 11.8, "from_the_nearest_Cu_site_A": 1.22, "Bader_charge_e": -0.0, "moment_muB": 0.0}, "host_atoms_well_off_their_sites": 1, "over_the_lowest_form_eV": {"r²SCAN": 0.96}}], "main_hops": [{"hop": 1, "between_forms": ["E", "D"], "atoms_that_move_A": [["Cu", 1.2], ["Re", 1.19], ["Cu", 1.18], ["Cu", 1.14], ["Cu", 1.13], ["Cu", 0.87], ["Cu", 0.86]], "Re_at_the_top": {"height_A": 2.5, "neighbours_A": {"Cu": [2.48, 2.49, 2.52, 2.54, 2.57, 2.58, 2.6, 2.61, 2.64, 2.74, 2.83, 2.86, 2.99, 3.05]}, "next_atom_beyond_those_A": 3.67, "Voronoi_volume_A3": 12.5, "Bader_charge_e": 0.04, "moment_muB": 0.0}, "top_over_its_two_ends_eV": {"r²SCAN": [0.29, 0.41]}, "top_over_the_lowest_form_eV": {"r²SCAN": 0.49}}, {"hop": 2, "between_forms": ["D", "F"], "atoms_that_move_A": [["Cu", 1.48], ["Cu", 1.36], ["Cu", 1.29], ["Cu", 1.27], ["Cu", 1.2], ["Cu", 1.1], ["Cu", 0.99], ["Cu", 0.95], ["Cu", 0.93]], "Cu_at_the_top": {"height_A": 0.75, "neighbours_A": {"Cu": [2.33, 2.36, 2.37, 2.48, 2.51, 2.58, 2.61, 2.68, 2.8, 2.84, 2.9]}, "next_atom_beyond_those_A": 3.14, "Voronoi_volume_A3": 12.5, "Bader_charge_e": 0.03, "moment_muB": -0.0}, "top_over_its_two_ends_eV": {"r²SCAN": [0.96, 0.1]}, "top_over_the_lowest_form_eV": {"r²SCAN": 1.03}}, {"hop": 3, "between_forms": ["one that isn't listed", "one that isn't listed"], "atoms_that_move_A": [["Cu", 2.17], ["Re", 1.6], ["Cu", 1.06]], "Re_at_the_top": {"height_A": 0.88, "neighbours_A": {"Cu": [2.3, 2.38, 2.44, 2.48, 2.48, 2.59, 2.66, 2.75, 2.79, 2.82]}, "next_atom_beyond_those_A": 3.11, "Voronoi_volume_A3": 12.8, "Bader_charge_e": 0.1, "moment_muB": 0.0}, "top_over_the_lowest_form_eV": {"r²SCAN": 1.07}}, {"hop": 4, "between_forms": ["G", "one that isn't listed"], "atoms_that_move_A": [["Cu", 2.26], ["Re", 1.93], ["Cu", 1.77], ["Cu", 1.09]], "Re_at_the_top": {"height_A": 0.28, "neighbours_A": {"Cu": [2.32, 2.35, 2.43, 2.44, 2.46, 2.49, 2.55, 2.57, 2.62, 2.91]}, "next_atom_beyond_those_A": 3.26, "Voronoi_volume_A3": 11.9, "Bader_charge_e": 0.01, "moment_muB": 0.0}, "top_over_the_lowest_form_eV": {"r²SCAN": 1.08}}, {"hop": 5, "between_forms": ["C", "one that isn't listed"], "atoms_that_move_A": [["Cu", 1.83], ["Cu", 1.63], ["Cu", 1.42], ["Re", 1.37], ["Cu", 1.23], ["Cu", 1.09], ["Cu", 0.8]], "Re_at_the_top": {"height_A": 0.45, "neighbours_A": {"Cu": [2.46, 2.46, 2.47, 2.53, 2.56, 2.57, 2.57, 2.57, 2.6, 2.66, 2.72]}, "next_atom_beyond_those_A": 3.31, "Voronoi_volume_A3": 12.4, "Bader_charge_e": 0.03, "moment_muB": 0.0}, "top_over_the_lowest_form_eV": {"r²SCAN": 1.09}}, {"hop": 6, "between_forms": ["G", "A"], "atoms_that_move_A": [["Cu", 2.01], ["Cu", 1.99], ["Cu", 1.79], ["Re", 1.22]], "Re_at_the_top": {"height_A": 0.89, "neighbours_A": {"Cu": [2.4, 2.45, 2.47, 2.5, 2.52, 2.56, 2.58, 2.59, 2.63, 2.7, 2.74]}, "next_atom_beyond_those_A": 3.43, "Voronoi_volume_A3": 12.2, "Bader_charge_e": 0.01, "moment_muB": 0.0}, "top_over_its_two_ends_eV": {"r²SCAN": [0.16, 1.12]}, "top_over_the_lowest_form_eV": {"r²SCAN": 1.12}}], "lowest_route_along_[1-10]": {"highest_hop": 2, "migration_barrier_eV": {"r²SCAN": 1.03, "PBEsol": 1.09, "RPBE": 0.89}}, "lowest_route_along_[11-1]": {"highest_hop": 6, "migration_barrier_eV": {"r²SCAN": 1.12, "PBEsol": 1.15, "RPBE": 0.96}}}], "result": {"in the perfect crystal": {"carried_in_r²SCAN_by": "Re in place of Cu, with one Cu vacancy", "activation_energy_eV": {"r²SCAN": 2.51, "PBEsol": 2.63, "RPBE": 2.33}}, "along [1-10]": {"carried_in_r²SCAN_by": "Re in place of Cu, with one Cu vacancy", "activation_energy_eV": {"r²SCAN": 1.56, "PBEsol": 1.67, "RPBE": 1.41}}, "along [11-1]": {"carried_in_r²SCAN_by": "Re in place of Cu, with one Cu vacancy", "activation_energy_eV": {"r²SCAN": 1.96, "PBEsol": 2.05, "RPBE": 1.81}}, "segregation_energy_eV_negative_if_bound": {"r²SCAN": -0.14, "PBEsol": -0.16, "RPBE": -0.08}, "easiest_top_over_the_lowest_state_in_the_perfect_crystal_eV": {"r²SCAN": 1.42, "PBEsol": 1.51, "RPBE": 1.33}, "easiest_direction_less_the_perfect_crystal_eV": {"r²SCAN": -0.94, "PBEsol": -0.96, "RPBE": -0.92}, "agreement": "The methods agree on the sign. In r²SCAN, PBEsol and RPBE the activation energy is lower along the boundary. They span 0.04 eV, or 4% of the largest.", "with_the_segregation_energy_counted": {"about": "That difference plus the segregation energy is the change in the activation energy of the flux of Re, while it's dilute and in equilibrium with the perfect crystal. A strongly bound one soon fills its sites, and then gains less.", "easiest_direction_less_the_perfect_crystal_eV": {"r²SCAN": -1.09, "PBEsol": -1.12, "RPBE": -1.0}, "agreement": "The methods agree on the sign. In r²SCAN, PBEsol and RPBE that flux has a lower activation energy along the boundary. They span 0.12 eV, or 11% of the largest."}, "log10_rates": {"about": "The common logarithm of (kT/h) exp(−E/kT), per second, with that activation energy as E. The prefactor is assumed, and entropies and correlation are left out, so it may be off by a few powers of ten.", "at_100_C": {"easiest direction": {"r²SCAN": -8.2, "PBEsol": -9.7, "RPBE": -6.2, "spread": 3.5}, "perfect crystal": {"r²SCAN": -21.0, "PBEsol": -22.6, "RPBE": -18.6, "spread": 4.0}}, "at_400_C": {"easiest direction": {"r²SCAN": 1.5, "PBEsol": 0.6, "RPBE": 2.6, "spread": 2.0}, "perfect crystal": {"r²SCAN": -5.6, "PBEsol": -6.5, "RPBE": -4.3, "spread": 2.2}}}}, "structures": {"of": "Re in place of Cu, with one Cu vacancy, at the boundary, relaxed in r²SCAN", "cell_A": [[5.0567, 6.1932, 0.0], [-5.0567, 6.1932, 0.0], [0.0, 0.0, 42.5377]], "boundary_at_z_A": 21.27, "symbols": "Cu Cu Cu Cu Cu Cu Cu Cu Cu Cu Cu Cu Cu Cu Cu Cu Cu Cu Cu Cu Cu Cu Cu Cu Cu Cu Cu Cu Cu Cu Cu Cu Cu Cu Cu Cu Cu Cu Cu Cu Cu Cu Cu Cu Cu Cu Cu Cu Cu Cu Cu Cu Cu Cu Cu Cu Cu Cu Cu Cu Cu Cu Cu Cu Cu Cu Cu Cu Cu Cu Cu Cu Cu Cu Cu Cu Cu Cu Cu Cu Cu Cu Cu Cu Cu Cu Cu Cu Cu Cu Cu Cu Cu Cu Cu Cu Cu Cu Cu Cu Cu Cu Cu Cu Cu Cu Cu Cu Cu Cu Cu Cu Cu Cu Cu Cu Cu Cu Cu Cu Cu Cu Cu Cu Cu Cu Cu Cu Cu Cu Cu Cu Cu Cu Cu Cu Cu Cu Cu Cu Cu Cu Cu Cu Cu Cu Cu Cu Cu Cu Cu Cu Cu Cu Cu Cu Cu Cu Cu Cu Cu Cu Cu Cu Cu Cu Cu Cu Cu Cu Cu Cu Cu Cu Cu Cu Cu Cu Cu Cu Cu Cu Cu Cu Cu Cu Cu Cu Cu Cu Cu Cu Cu Cu Cu Cu Cu Cu Cu Cu Cu Cu Cu Cu Cu Cu Cu Cu Cu Cu Cu Cu Cu Cu Cu Cu Cu Cu Cu Cu Cu Cu Cu Cu Cu Cu Cu Cu Cu Cu Re", "lowest_form_A": [[-1.26, 10.34, 0.87], [-2.53, 6.25, 0.92], [-2.53, 9.82, 40.98], [-1.26, 11.95, 41.42], [-1.26, 8.12, 42.4], [1.26, 4.15, 0.87], [0.0, 0.06, 0.92], [0.0, 3.63, 40.98], [1.26, 5.76, 41.42], [1.26, 1.93, 42.4], [1.26, 10.34, 0.87], [0.0, 6.25, 0.92], [0.0, 9.82, 40.98], [1.26, 11.95, 41.42], [1.26, 8.12, 42.4], [3.79, 10.34, 0.87], [2.53, 6.25, 0.92], [2.53, 9.82, 40.98], [3.79, 11.95, 41.42], [3.79, 8.12, 42.4], [-2.53, 8.52, 2.03], [-1.26, 6.57, 2.96], [-2.52, 10.68, 3.25], [-1.26, 8.71, 4.22], [-2.53, 6.65, 5.04], [-1.26, 10.78, 5.58], [-2.53, 8.74, 6.41], [-1.26, 6.67, 7.17], [-2.53, 10.8, 7.82], [-1.26, 8.74, 8.6], [-2.53, 6.67, 9.34], [-1.26, 10.8, 10.04], [-2.53, 8.74, 10.79], [-1.26, 6.68, 11.53], [-2.53, 10.81, 12.24], [-1.26, 8.74, 12.99], [-2.53, 6.68, 13.71], [-1.26, 10.81, 14.43], [-2.53, 8.75, 15.2], [-1.27, 6.69, 15.9], [-2.53, 10.81, 16.6], [-1.27, 8.75, 17.43], [-2.54, 6.7, 18.07], [-1.27, 10.81, 18.76], [-2.53, 8.8, 19.73], [-1.27, 6.66, 20.18], [-1.26, 10.52, 21.16], [-1.28, 8.28, 22.13], [-2.49, 12.38, 22.29], [-2.5, 10.13, 23.3], [-1.25, 9.9, 25.45], [-2.49, 11.94, 26.21], [-1.27, 7.8, 26.8], [-2.53, 9.85, 27.64], [-1.26, 11.92, 28.38], [-2.53, 7.78, 29.05], [-1.27, 9.84, 29.82], [-2.52, 11.91, 30.57], [-1.26, 7.78, 31.27], [-2.53, 9.85, 32.03], [-1.26, 11.91, 32.76], [-2.53, 7.78, 33.47], [-1.26, 9.85, 34.23], [-2.53, 11.91, 34.95], [-1.26, 7.79, 35.66], [-2.53, 9.85, 36.44], [-1.26, 11.91, 37.13], [-2.53, 7.79, 37.84], [-1.26, 9.86, 38.67], [-2.53, 11.91, 39.3], [-1.26, 7.8, 40.01], [0.0, 2.33, 2.03], [1.27, 0.38, 2.96], [0.0, 4.48, 3.25], [1.27, 2.51, 4.22], [0.0, 0.46, 5.04], [1.27, 4.59, 5.58], [0.0, 2.55, 6.41], [1.27, 0.47, 7.17], [0.0, 4.61, 7.82], [1.26, 2.55, 8.6], [0.0, 0.48, 9.34], [1.26, 4.61, 10.04], [0.0, 2.55, 10.8], [1.26, 0.49, 11.53], [-0.0, 4.61, 12.24], [1.26, 2.55, 12.99], [-0.0, 0.49, 13.71], [1.26, 4.62, 14.43], [-0.0, 2.55, 15.2], [1.26, 0.5, 15.9], [-0.0, 4.62, 16.6], [1.26, 2.56, 17.42], [-0.0, 0.5, 18.07], [1.26, 4.62, 18.77], [0.0, 2.6, 19.74], [1.25, 0.46, 20.2], [1.28, 4.32, 21.16], [1.26, 2.07, 22.13], [0.01, 6.16, 22.22], [0.01, 3.83, 23.31], [1.25, 5.79, 24.23], [-0.06, 1.61, 24.49], [1.25, 3.68, 25.48], [0.0, 5.72, 26.3], [1.25, 1.6, 26.81], [-0.01, 3.64, 27.67], [1.27, 5.72, 28.4], [-0.0, 1.59, 29.08], [1.27, 3.65, 29.84], [0.01, 5.72, 30.57], [1.27, 1.59, 31.28], [0.0, 3.65, 32.03], [1.27, 5.72, 32.76], [0.0, 1.59, 33.48], [1.27, 3.66, 34.23], [0.0, 5.72, 34.95], [1.27, 1.6, 35.66], [0.0, 3.66, 36.44], [1.27, 5.72, 37.13], [0.0, 1.6, 37.84], [1.27, 3.66, 38.67], [0.0, 5.72, 39.3], [1.27, 1.6, 40.01], [0.0, 8.52, 2.03], [1.27, 6.57, 2.96], [0.0, 10.68, 3.25], [1.27, 8.71, 4.22], [0.0, 6.65, 5.04], [1.27, 10.78, 5.58], [0.0, 8.74, 6.41], [1.27, 6.67, 7.17], [0.0, 10.8, 7.82], [1.27, 8.74, 8.6], [0.0, 6.67, 9.34], [1.26, 10.8, 10.04], [0.0, 8.74, 10.8], [1.26, 6.68, 11.53], [-0.0, 10.81, 12.24], [1.26, 8.74, 12.99], [-0.0, 6.68, 13.72], [1.26, 10.81, 14.43], [-0.0, 8.74, 15.2], [1.26, 6.69, 15.9], [-0.0, 10.81, 16.61], [1.26, 8.75, 17.43], [-0.0, 6.7, 18.07], [1.26, 10.81, 18.78], [-0.0, 8.78, 19.75], [1.27, 6.66, 20.19], [1.25, 10.51, 21.17], [1.27, 8.26, 22.13], [-0.05, 12.36, 22.31], [-0.02, 10.07, 23.31], [1.25, 11.92, 24.23], [0.02, 7.88, 24.5], [1.27, 9.83, 25.48], [-0.04, 11.93, 26.22], [1.28, 7.78, 26.82], [0.0, 9.85, 27.64], [1.25, 11.92, 28.4], [0.0, 7.78, 29.05], [1.26, 9.84, 29.84], [-0.0, 11.91, 30.57], [1.26, 7.78, 31.28], [-0.0, 9.85, 32.03], [1.26, 11.91, 32.76], [-0.0, 7.78, 33.47], [1.26, 9.85, 34.23], [0.0, 11.91, 34.95], [1.26, 7.79, 35.66], [0.0, 9.85, 36.44], [1.26, 11.91, 37.13], [0.0, 7.79, 37.84], [1.27, 9.86, 38.67], [0.0, 11.91, 39.3], [1.27, 7.8, 40.01], [2.53, 8.52, 2.03], [3.8, 6.57, 2.96], [2.53, 10.68, 3.25], [3.8, 8.71, 4.22], [2.53, 6.65, 5.04], [3.8, 10.78, 5.58], [2.53, 8.74, 6.41], [3.79, 6.67, 7.17], [2.53, 10.8, 7.82], [3.79, 8.74, 8.6], [2.53, 6.67, 9.34], [3.79, 10.8, 10.04], [2.53, 8.74, 10.8], [3.79, 6.68, 11.52], [2.53, 10.81, 12.24], [3.79, 8.74, 12.99], [2.53, 6.68, 13.71], [3.79, 10.81, 14.43], [2.53, 8.75, 15.2], [3.79, 6.69, 15.9], [2.52, 10.81, 16.6], [3.79, 8.75, 17.43], [2.53, 6.7, 18.07], [3.79, 10.82, 18.76], [2.53, 8.79, 19.74], [3.8, 6.65, 20.2], [3.79, 10.52, 21.15], [3.79, 8.28, 22.11], [2.52, 12.36, 22.24], [2.53, 10.03, 23.3], [3.82, 11.94, 24.23], [2.55, 7.82, 24.48], [3.79, 9.82, 25.48], [2.52, 11.92, 26.28], [3.78, 7.79, 26.84], [2.53, 9.84, 27.67], [3.79, 11.91, 28.42], [2.53, 7.78, 29.08], [3.79, 9.84, 29.85], [2.52, 11.91, 30.58], [3.79, 7.78, 31.29], [2.53, 9.85, 32.03], [3.79, 11.91, 32.76], [2.53, 7.78, 33.48], [3.79, 9.85, 34.23], [2.53, 11.91, 34.95], [3.8, 7.79, 35.67], [2.53, 9.85, 36.44], [3.8, 11.91, 37.13], [2.53, 7.79, 37.84], [3.79, 9.86, 38.67], [2.53, 11.91, 39.3], [3.8, 7.8, 40.01], [-2.55, 7.88, 24.48]], "top_of_the_easiest_route_A": [[-1.26, 10.34, 0.87], [-2.53, 6.25, 0.92], [-2.53, 9.82, 40.98], [-1.26, 11.95, 41.42], [-1.26, 8.12, 42.4], [1.26, 4.15, 0.87], [0.0, 0.06, 0.92], [0.0, 3.63, 40.98], [1.26, 5.76, 41.42], [1.26, 1.93, 42.4], [1.26, 10.34, 0.87], [0.0, 6.25, 0.92], [0.0, 9.82, 40.98], [1.26, 11.95, 41.42], [1.26, 8.12, 42.4], [3.79, 10.34, 0.87], [2.53, 6.25, 0.92], [2.53, 9.82, 40.98], [3.79, 11.95, 41.42], [3.79, 8.12, 42.4], [-2.54, 8.52, 2.03], [-1.27, 6.57, 2.96], [-2.54, 10.68, 3.25], [-1.28, 8.71, 4.22], [-2.55, 6.66, 5.03], [-1.29, 10.79, 5.57], [-2.56, 8.75, 6.41], [-1.3, 6.68, 7.16], [-2.58, 10.81, 7.81], [-1.32, 8.75, 8.59], [-2.58, 6.69, 9.33], [-1.33, 10.82, 10.02], [-2.59, 8.76, 10.79], [-1.33, 6.7, 11.51], [-2.62, 10.82, 12.21], [-1.34, 8.76, 12.99], [-2.61, 6.71, 13.69], [-1.39, 10.83, 14.38], [-2.58, 8.78, 15.22], [-1.36, 6.71, 15.87], [-2.67, 10.81, 16.67], [-1.25, 8.87, 17.55], [-2.58, 6.71, 17.99], [-2.5, 8.64, 19.7], [-1.21, 6.43, 20.13], [-1.11, 10.27, 20.98], [-1.18, 8.07, 22.17], [-2.41, 12.13, 22.09], [-2.41, 9.96, 23.27], [-1.16, 11.96, 24.16], [-2.44, 7.83, 24.56], [-1.17, 9.84, 25.46], [-2.44, 11.91, 26.26], [-1.18, 7.78, 26.85], [-2.45, 9.84, 27.66], [-1.19, 11.91, 28.41], [-2.46, 7.78, 29.08], [-1.2, 9.84, 29.85], [-2.46, 11.91, 30.59], [-1.2, 7.78, 31.29], [-2.47, 9.85, 32.04], [-1.21, 11.91, 32.77], [-2.48, 7.78, 33.48], [-1.22, 9.85, 34.24], [-2.49, 11.91, 34.96], [-1.23, 7.79, 35.67], [-2.5, 9.85, 36.44], [-1.24, 11.91, 37.14], [-2.5, 7.79, 37.85], [-1.24, 9.85, 38.67], [-2.51, 11.91, 39.3], [-1.25, 7.8, 40.01], [-0.01, 2.33, 2.03], [1.25, 0.38, 2.96], [-0.01, 4.49, 3.25], [1.25, 2.52, 4.22], [-0.02, 0.46, 5.03], [1.24, 4.59, 5.57], [-0.03, 2.56, 6.41], [1.23, 0.48, 7.16], [-0.05, 4.62, 7.81], [1.21, 2.56, 8.6], [-0.06, 0.49, 9.33], [1.2, 4.62, 10.02], [-0.06, 2.57, 10.79], [1.19, 0.5, 11.51], [-0.08, 4.63, 12.24], [1.19, 2.57, 13.0], [-0.09, 0.51, 13.68], [1.17, 4.63, 14.43], [-0.08, 2.58, 15.2], [1.18, 0.52, 15.83], [-0.18, 4.64, 16.6], [1.23, 2.57, 17.41], [-0.06, 0.55, 17.94], [0.03, 2.33, 19.77], [1.37, 0.3, 20.12], [1.4, 4.06, 21.13], [1.36, 1.86, 22.22], [0.09, 5.96, 22.14], [0.1, 3.75, 23.3], [1.37, 5.76, 24.16], [0.09, 1.64, 24.57], [1.36, 3.65, 25.47], [0.09, 5.72, 26.26], [1.34, 1.59, 26.86], [0.08, 3.64, 27.67], [1.34, 5.72, 28.41], [0.07, 1.59, 29.09], [1.33, 3.65, 29.85], [0.06, 5.72, 30.58], [1.32, 1.59, 31.29], [0.06, 3.65, 32.04], [1.32, 5.72, 32.77], [0.05, 1.59, 33.49], [1.31, 3.65, 34.24], [0.04, 5.72, 34.96], [1.3, 1.59, 35.67], [0.03, 3.66, 36.44], [1.29, 5.72, 37.14], [0.03, 1.6, 37.85], [1.28, 3.66, 38.67], [0.02, 5.71, 39.3], [1.28, 1.6, 40.01], [-0.01, 8.52, 2.03], [1.25, 6.57, 2.96], [-0.01, 10.68, 3.25], [1.25, 8.71, 4.22], [-0.02, 6.66, 5.03], [1.24, 10.79, 5.57], [-0.03, 8.75, 6.4], [1.23, 6.68, 7.16], [-0.05, 10.81, 7.81], [1.22, 8.75, 8.59], [-0.06, 6.69, 9.33], [1.2, 10.82, 10.02], [-0.06, 8.76, 10.78], [1.19, 6.7, 11.51], [-0.08, 10.82, 12.21], [1.19, 8.76, 12.98], [-0.08, 6.7, 13.7], [1.16, 10.83, 14.38], [-0.07, 8.76, 15.2], [1.18, 6.68, 15.87], [-0.18, 10.86, 16.5], [1.24, 8.73, 17.44], [-0.05, 6.67, 18.02], [3.12, 10.68, 18.88], [0.05, 8.46, 19.84], [1.33, 6.4, 20.13], [1.46, 10.26, 21.12], [1.37, 8.04, 22.23], [0.1, 12.14, 22.09], [0.1, 9.94, 23.26], [1.35, 11.95, 24.16], [0.09, 7.83, 24.56], [1.35, 9.84, 25.47], [0.08, 11.91, 26.26], [1.34, 7.78, 26.86], [0.08, 9.84, 27.66], [1.34, 11.91, 28.41], [0.07, 7.78, 29.08], [1.33, 9.84, 29.85], [0.06, 11.91, 30.59], [1.32, 7.78, 31.29], [0.06, 9.84, 32.04], [1.32, 11.91, 32.77], [0.05, 7.78, 33.48], [1.31, 9.85, 34.24], [0.04, 11.91, 34.96], [1.3, 7.79, 35.67], [0.03, 9.85, 36.45], [1.29, 11.91, 37.14], [0.03, 7.79, 37.85], [1.29, 9.85, 38.67], [0.02, 11.91, 39.3], [1.28, 7.8, 40.01], [2.52, 8.52, 2.03], [3.78, 6.57, 2.96], [2.52, 10.68, 3.25], [3.78, 8.71, 4.22], [2.5, 6.66, 5.03], [3.76, 10.79, 5.56], [2.5, 8.75, 6.4], [3.75, 6.68, 7.16], [2.48, 10.81, 7.82], [3.74, 8.75, 8.6], [2.47, 6.69, 9.33], [3.73, 10.82, 10.03], [2.46, 8.76, 10.78], [3.72, 6.7, 11.5], [2.45, 10.83, 12.22], [3.72, 8.77, 12.98], [2.43, 6.7, 13.68], [3.68, 10.83, 14.42], [2.45, 8.77, 15.19], [3.68, 6.72, 15.85], [2.32, 10.82, 16.6], [3.74, 8.78, 17.44], [2.48, 6.63, 18.02], [5.79, 10.67, 18.83], [2.57, 8.48, 19.8], [3.88, 6.32, 20.02], [3.96, 10.25, 21.11], [3.88, 8.04, 22.2], [2.63, 12.15, 22.14], [2.64, 9.94, 23.3], [3.89, 11.94, 24.18], [2.62, 7.83, 24.59], [3.89, 9.84, 25.49], [2.61, 11.91, 26.26], [3.88, 7.78, 26.86], [2.6, 9.84, 27.66], [3.87, 11.91, 28.41], [2.6, 7.78, 29.09], [3.86, 9.84, 29.85], [2.59, 11.91, 30.58], [3.85, 7.78, 31.29], [2.58, 9.84, 32.04], [3.84, 11.91, 32.77], [2.58, 7.78, 33.49], [3.84, 9.85, 34.24], [2.57, 11.91, 34.96], [3.83, 7.79, 35.67], [2.56, 9.85, 36.44], [3.82, 11.91, 37.14], [2.56, 7.79, 37.85], [3.81, 9.85, 38.67], [2.54, 11.91, 39.3], [3.81, 7.8, 40.01], [0.52, 10.7, 18.86]]}, "notes_on_the_results": {"doubts": ["For Re in place of Cu, with one Cu vacancy, at the boundary: in this narrow cell it can travel through its periodic image, by a closed row of displaced atoms or by leaving a part of itself behind, which is no lone defect's route. Such forms, and the hops whose proposed paths do so, were set aside. ", "For Re as an interstitial, or on a site beside an interstitial Cu atom, at the boundary: its highest hop along [1-10] moves 9 atoms at once, by 10.6 Å in all, in a cell only 8.0 Å wide, so its barrier may depend on that width.", "For Re as an interstitial, or on a site beside an interstitial Cu atom, at the boundary: its highest hop along [11-1] moves 4 atoms at once, by 7.0 Å in all, in a cell only 8.0 Å wide, so its barrier may depend on that width."]}, "run_times": ["search for forms and paths on the learned potential PET-MAD, 24 runs (107 to 233 atoms): 2 to 2,658 s each on 8 vCPUs (AMD EPYC, AMD EPYC 9755, Intel Xeon).", "search for forms and paths on the learned potential PET-MAD, 3 runs (231 to 233 atoms): 2,959 to 18,664 s each on 16 vCPUs (AMD EPYC 9755).", "force constants on the learned potential PET-MAD, from which DFT's optimiser starts, 81 runs (231 to 233 atoms): 92 to 325 s each on 8 vCPUs (AMD EPYC 9755, AMD EPYC 9845).", "r²SCAN relaxations of forms, paths and saddles in the DFT code, 89 runs (231 to 233 atoms): 30 to 219 s each on one H100.", "r²SCAN single point, with a search for lower electronic states, in the DFT code, 34 runs (107 to 233 atoms): 30 to 133 s each on one H100.", "PBEsol stresses of the perfect crystal, for its lattice, in the DFT code (1 atoms): 4 s on 16 vCPUs (AMD EPYC).", "PBEsol single point, with a search for lower electronic states, in the DFT code, 15 runs (107 to 233 atoms): 21 to 62 s each on one H100.", "RPBE stresses of the perfect crystal, for its lattice, in the DFT code (1 atoms): 5 s on 16 vCPUs (AMD EPYC).", "RPBE single point, with a search for lower electronic states, in the DFT code, 15 runs (107 to 233 atoms): 23 to 85 s each on one H100.", "r²SCAN single point, with a search for lower electronic states, in the DFT code (232 atoms): 110 s on one H200.", "PBEsol single point, with a search for lower electronic states, in the DFT code (232 atoms): 45 s on one H200.", "RPBE single point, with a search for lower electronic states, in the DFT code (232 atoms): 41 s on one H200.", "r²SCAN relaxations of forms, paths and saddles in the DFT code, 7 runs (107 to 108 atoms): 608 to 1,395 s each on 8 vCPUs (AMD EPYC 9755).", "r²SCAN single point, with a search for lower electronic states, in the DFT code (108 atoms): 371 s on 16 vCPUs (AMD EPYC).", "PBEsol single point, with a search for lower electronic states, in the DFT code (108 atoms): 311 s on 8 vCPUs (AMD EPYC).", "RPBE single point, with a search for lower electronic states, in the DFT code (108 atoms): 339 s on 8 vCPUs (AMD EPYC)."]}